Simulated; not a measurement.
{"formula": "Hg2CdGeF6", "space_group": "C2/m", "property": "band gap", "method": {"name": "HSE06, without phonons or spin–orbit coupling, but for the values that name the coupling", "program": "dft", "known_error": "In our tests on 31 oxides and halides of Zn, Cd, Ga, In, Ge, Sn or Sb, HSE06's gap was nearly always narrower than the measured one, by 0.55 eV on average."}, "notes": ["HSE06's band edges were sought on its k-mesh, at points where the ground state's bands lie at or near their edges, and where its own levels pointed to a narrower gap. So a place that symmetry doesn't fix is usually taken from those bands, and is only rough.", "The change that spin–orbit coupling makes to the gap is from HSE06 made self-consistent with it.", "Coordinates of k are in the reciprocal axes of the conventional cell."], "structure": {"cell": {"a": 11.544, "b": 5.817, "c": 4.929, "beta": 91.11}, "sites": [["Hg", "4i", 0.2185, 0, 0.8041], ["Cd", "2a", 0, 0, 0], ["Ge", "2d", 0, 0.5, 0.5], ["F", "4i", 0.3769, 0, 0.2806], ["F", "8j", 0.0687, 0.2789, 0.2962]], "relaxed_in": "r²SCAN+rVV10", "starting_structure": "a calculated one from the Alexandria database"}, "values": {"band_gap_eV": 3.2, "gap_type": "indirect", "valence_top_at": "near k = (0.67, 0, −0.17)", "conduction_bottom_at": "near k = (1, 0.25, 0)", "least_direct_gap_eV": 3.34, "least_direct_gap_at": "near k = (1, 0.22, 0)", "band_gap_with_spin_orbit_eV": 3.16, "least_direct_gap_with_spin_orbit_eV": 3.3}, "ground_state": {"method": "r²SCAN+rVV10", "program": "dft", "energy_above_hull_meV_per_atom": 81, "band_gap_eV": 2.68, "band_gap_with_spin_orbit_eV": 2.64, "magnetic_order": "none"}, "run_times": {"this_property": ["HSE06 single point with band energies, 2 runs (10 atoms): 13 s (60 k-points, bands at 8 k-points) and 13 s (30 k-points, bands at 4 k-points) on 16 vCPUs (Intel Xeon).", "HSE06+SOC single point with band energies (10 atoms, 30 k-points, bands at 4 k-points): 82 s on 16 vCPUs (Intel Xeon).", "Together these used 29 vCPU-minutes."]}}